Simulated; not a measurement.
{"formula": "Cu4Au2Zn", "space_group": "I4/mmm", "property": "relaxed structure and formation energy", "method": {"name": "r²SCAN", "program": "our DFT code", "known_error": "On alloys and other crystals with few anions or none in our tests, it missed measured formation enthalpies by 0.05 eV per atom and volumes by 1.5% on average. Its competing phases and elements may have used any of our builds. Put on one zero, their energies agreed within 0.13 meV per atom in nine of ten, but about one magnetic run in fifty ended in another state."}, "notes": ["A learned potential took the relaxation's first steps, and DFT finished it. No distortion of lower symmetry was looked for, except any that an order of spins or orbitals brings, so the crystal may be unstable against one.", "The values with spin–orbit coupling rest on a further run, with no atom moved. All the others leave it out. In our tests on six compounds, our DFT code and VASP differed by 0.01 eV per atom on average in the coupling's effect on the formation energy.", "The hull is built from a list of measured and predicted phases of these elements, in the same method. Most of those were relaxed by a learned potential and then loosely by DFT, which in a few left the potential's cell as it was.", "In our tests the cohesive energies of 22 transition metals missed by 0.4 eV per atom on average, and a compound carries its elements' errors in proportion.", "The states at the Fermi level are averaged over about 0.1 eV.", "The formation energy is relative to fcc Cu, fcc Au and hcp Zn.", "Our list of phases has no other structure of this formula, so none was compared."], "values": {"formation_energy_eV_per_atom": -0.015, "energy_above_hull_meV_per_atom": 78, "cohesive_energy_eV_per_atom": 3.43, "band_gap_eV": 0.0, "states_at_fermi_level_per_eV_per_atom": 0.27, "unenhanced_sommerfeld_coefficient_mJ_per_K2_per_mol_of_atoms": 0.64, "density_g_per_cm3": 11.6, "volume_Å3_per_atom": 14.59, "magnetic_order": "none", "formation_energy_with_spin_orbit_eV_per_atom": -0.026, "band_gap_with_spin_orbit_eV": 0.0, "states_at_fermi_level_with_spin_orbit_per_eV_per_atom": 0.27, "dimensions_of_bonding": 3, "is_polar": false, "nearest_neighbours_Å": {"Au–Zn": 2.6, "Cu–Cu": 2.6}, "neighbours": {"Cu": "4 Cu at 2.60 Å, 2 Zn at 2.63 Å and 4 Au at 2.63 Å", "Au": "2 Zn at 2.60 Å and 8 Cu at 2.63 Å", "Zn": "4 Au at 2.60 Å and 8 Cu at 2.63 Å [cuboctahedron]"}, "shortest_distances_of_other_pairs_Å": {"Au–Au": 3.68}, "lowest_mixture_of_other_formulas": [{"formula": "Cu3Au", "space_group": "Pm-3m", "share_of_atoms": 0.429, "formation_energy_eV_per_atom": -0.041, "structure_is_from": "the Materials Project"}, {"formula": "Cu2AuZn", "space_group": "P4/mmm", "share_of_atoms": 0.429, "formation_energy_eV_per_atom": -0.124, "structure_is_from": "Alexandria"}, {"formula": "CuAu2Zn", "space_group": "Fm-3m", "share_of_atoms": 0.143, "formation_energy_eV_per_atom": -0.153, "structure_is_from": "the Materials Project"}], "energy_above_that_mixture_meV_per_atom": 78}, "structure": {"cell": {"a": 5.208, "c": 7.528}, "sites": [["Cu", "8f", 0.25, 0.25, 0.25], ["Au", "4c", 0, 0.5, 0], ["Zn", "2a", 0, 0, 0]], "relaxed_in": "r²SCAN", "before_relaxation": {"source": "a calculated one from the Alexandria database", "space_group": "I4/mmm", "cell": {"a": 5.269, "c": 7.649}, "sites": [["Cu", "8f", 0.25, 0.25, 0.25], ["Au", "4c", 0, 0.5, 0], ["Zn", "2a", 0, 0, 0]]}}, "notes_on_the_results": {"notes": ["No lower state came from starting with parallel spins.", "Its electrons could fill whole bands, but these overlap the next by at least 1.58 eV."]}, "run_times": {"relaxation_and_ground_state": ["The learned potential PET-MAD, first guess at the structure, which DFT may not use (7 atoms): 12 s on 4 vCPUs (Intel Xeon).", "Our DFT code, r²SCAN single point, 5 runs (7 atoms): from 10 s (5×5×5 k-mesh, spin-polarised) to 24 s (10×10×10 k-mesh) on 4 vCPUs (Intel Xeon), summing to 80 s.", "Our DFT code, r²SCAN relaxation (7 atoms, 7×7×7 k-mesh, 5 steps): 19 s on 4 vCPUs (Intel Xeon).", "Our DFT code, r²SCAN single point with band energies (7 atoms, 432 k-points, bands at 200 k-points): 27 s on 4 vCPUs (Intel Xeon).", "Our DFT code, r²SCAN single point with density of states (7 atoms, 6×6×6 k-mesh, 12×12×12 k-mesh for the density of states): 20 s on 4 vCPUs (Intel Xeon).", "Our DFT code, r²SCAN+SOC single point with density of states (7 atoms, 6×6×6 k-mesh, 12×12×12 k-mesh for the density of states): 13 s on 16 vCPUs (AMD EPYC).", "Together these used 14 vCPU-minutes."]}}